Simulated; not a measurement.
{"subject": "InGaZnO₄ with Zr on 25% of the Zn sites (3.1×10²¹ cm⁻³)", "series": ["Dopants on 25% of the Zn sites of InGaZnO₄ (3.1×10²¹ cm⁻³)", "Zr on Zn in InGaZnO₄"], "host": {"name": "InGaZnO₄", "space_group": "R3m", "conventional_vectors_ang": {"a": [-1.655, 2.867, 0.0], "b": [3.311, 0.0, 0.0], "c": [0.0, 0.0, -25.765]}, "about": "Its lattice was relaxed beforehand in our DFT code, with r²SCAN. It's a crystal with its Ga and Zn in separate layers. Real IGZO has those mixed, and in transistors is mostly amorphous.", "conduction_edge_at": "Γ", "valence_edge_at": "0.33 of the way from Γ to Z"}, "cell": {"about": "One neutral dopant in a periodic cell with the undoped lattice, so the dopants form an ordered array, all of them substitutional, with no pairs, clusters or compensating defects. It doesn't show whether so much can be dissolved, or how much of it would be active in a real sample. In particular, one neutral dopant can't form a negative DX centre by taking another's electron.", "formula": "Zn3In4Ga4O16Zr", "nearest_dopants_apart_ang": 6.6, "vectors_ang": [[-3.311, 5.734, 0.0], [6.621, 0.0, 0.0], [0.0, -3.823, -8.588]]}, "structure": {"method": "r²SCAN in VASP 6.6.1 (our patched build), on a k-mesh of 4×4×4, shifted off Γ, with our own optimiser. PBEsol first relaxed 6 starts with no symmetry in a cell of 63 atoms: the dopant on its site, with its neighbours moved out or in, with a bond broken in either of two ways, and shaken. r²SCAN then relaxed the lowest few there, each with the symmetry that it nearly had, and the best once more with no symmetry and a bond stretched. That search was repeated in a cell of 28 atoms, where free electrons cost more, and its best form, if new, was tried too. The lowest, and up to five others that might be lower at this concentration, were then relaxed in this cell. A form with less symmetry is taken only if it's lower by about 0.03 eV. In r²SCAN, a dopant whose valence differs from the replaced atom's began with a moment, and unless one is given lost it, or was lower without it. A hybrid's own relaxation, which wasn't run, might trap a carrier that this leaves free.", "known_error": "The search can miss a lower form for a dopant with two or more spare electrons. ", "site": "Zn site, beside 4 O", "point_group": "3m", "keeps_the_site's_symmetry": true, "dopant's_move_ang": 0.05, "bonds_ang": ["O 1.984", "O 1.984", "O 1.984", "O 1.987"], "the_replaced_atom's_bonds_ang": ["O 1.969", "O 1.993", "O 1.993", "O 1.993"], "atoms_near_the_dopant_ang": ["Zr 0.000 0.000 0.000", "O 1.674 -0.966 0.445", "O -1.674 -0.966 0.445", "O 0.000 1.933 0.445", "O 0.000 0.000 -1.987", "O 0.000 0.000 2.313", "Ga 1.677 -0.968 2.593", "Ga -1.677 -0.968 2.593", "Ga 0.000 1.936 2.593"]}, "lattice_strain": {"method": "r²SCAN in VASP 6.6.1 (our patched build): the doped cell's stress, less the undoped cell's and corrected for the plane waves' cutoff and the forces left on its atoms, over the host's stiffness. This is the strain that would free the cell, to first order, averaged over the dopant's orientations. It includes the free carriers' own effect. The bands below are at the undoped lattice, and the gap's further change is the undoped host's under this strain, in r²SCAN.", "known_error": "Against measured lattices, for 17 dopants in Si, Ge, diamond, GaAs, GaSb and two oxides, the median error in the strain over the dopants' density was 0.25 Å³, or 9%, with every sign right, which passed our check. In those oxides, Nb's in SrTiO₃ was 1% too large, and Sn's in In₂O₃ 37% too small. It has no layered host.", "mean_linear_strain_percent": 1.658, "by_axis_percent": {"across c": 1.288, "along c": 2.398}, "linear_strain_over_the_dopants'_density_ang3": 5.41, "gap's_further_change_eV": -0.211}, "bands": {"method": "Each method is a self-consistent run in VASP 6.6.1 (our patched build) on the structure above, with a Gaussian smearing of 0.08 eV and no spin–orbit coupling. Our own script unfolds its orbitals by projecting them on the host's Bloch states. A doped cell's band edge is where most of the weight of the host's edge state has gone, so the dopant's own states may lie in the gap beyond it. Where the dopant splits degenerate states, an edge or valley is the mean of those that fold onto one k-point of the cell. Changes are from the same cell with no dopant, and an edge's own shift is against the mean potential at the cores of the host's atoms beyond the dopant's neighbours. A share on an atom is that of the weight within all the atoms' spheres. Carriers count as free where over half of their orbital (or 35%, if that gives a whole number of them) lies on the host's few states nearest the edge, or nearly all on its nearest dozen, and the edge itself holds some. Two filled orbitals that share one such state evenly count as one. The plane waves reach 430 eV, with the PAW files Ga_d_GW, In_d_GW, O_GW, Zn_GW and Zr_sv. The undoped host's Fermi surface for that many carriers comes from fine k-meshes of its primitive cell, in the same method, at 0 K, and gives the rigid bands' values. The unfolded band's shift and slope at one pair of k-points then give the values with the dopant, and those with the same carriers in a uniform background in its place. Those points lie away from the array's Bragg planes, on HSE06's surface for the nearest of 0.5, 1, 2 or 3 carriers in the cell. An ordered array also slows an orbital just by mixing in the host's states that it folds nearby, as a random alloy wouldn't. So the slope is divided by that which the same mixture of up to 14 of the nearest would have in the rigid bands. The Fermi level and the edges keep the array's repulsion between those states, except among nearly level ones, whose mean is taken. The optical mass is ne²/ε₀ωp², with ωp unscreened, so a measured plasma edge lies lower by about √ε∞. It has no enhancement by phonons. None of these functionals has the carriers' dynamical screening, which narrows a real doped crystal's gap, and only the hybrid has part of their exchange. The absorption edge is the lowest vertical transition that the carriers don't block, whether or not it's allowed, with no excitons or band tails. The band that holds no carriers is taken to shift as its edge does. The array folds host states near the conduction edge onto each other, and the dopant's self-consistent potential mixes them. The scattering potential is the root-mean-square matrix element between those that first become nearly level, about 2.69 eV from the edge and 1.12 Å⁻¹ apart, times the cell's volume. Where a second band is nearly level at the same wavevector, the mean includes the element with it too, which may be zero by symmetry. In the Born approximation the rate of scattering between them goes as its square. It isn't a mobility, and says nothing of scattering between other states. It's left out where the dopant mixes them strongly with further levels. Levels are from the doped cell's valence edge, and their ranges are over the k-points that were run. The dopant's own are the states with over a quarter of their weight on it, within the energies that were looked at. For these levels, an edge that isn't well defined is taken as the undoped cell's, aligned by the potential at the cores, or, in a cell with no free carriers or partly filled band, as its lowest empty level, if that is higher.", "known_error": "The masses missed our check against measured plasma energies: for 10 pairs of host and dopant, HSE06's median error was 32%, and the meta-GGAs' 19 to 34%. In HSE06, Mo in In₂O₃ got no mass, and counts as a miss. P in Ge was within 1%, Sn in In₂O₃ about 10% too light, C in GaAs 45% too heavy, and Nb in SrTiO₃ 65% too light. Two labs' masses for Al in ZnO themselves differ by a factor of 1.8. The rise of the absorption edge, or of the Fermi level over the valence edge, missed our check: for 10 donors in oxides and GaN, HSE06's was always above the measured one, by a median of 0.24 eV, or 82%, and the meta-GGAs' by 0.23 to 0.29 eV. It had the right order in 39 of the 41 pairs of one lab's samples that differ by over 0.05 eV. The gap's narrowing by carriers missed our check: for Si in β-Ga₂O₃ and Zn in GaAs, HSE06 gave only about 12% of that inferred from measurements, and the meta-GGAs about 5%. In our tests on F in ZnO and Al in Si, a cutoff of 620 eV with finer grids moved the meta-GGAs' change of gap, Fermi level and mass by at most 1%. For Al in 54 atoms of Si, a finer k-mesh moved HSE06's by 3%, 1% and under 1%. The array's shape matters. For 147 dopants in two shapes of cell, scaled to one concentration, r²SCAN's change of gap differed by a median of 0.012 eV (28% of it), and for one in ten by over 0.04 eV, or more than its own size. Between two shapes of cell, for 120 donors and acceptors in r²SCAN, the dopant's effect on the Fermi level differed by a median of 0.006 eV (2% of its depth), and for one in ten by over 0.04 eV (9%). Its effect on the mass differed by under 4% of the mass for nine in ten. ", "HSE06, a screened hybrid": {"k_mesh": "3×3×3, through Γ", "spin": "It was run without spin.", "outcome": "Each dopant gives 2 free electrons to the host's conduction band, or 6.1×10²¹ cm⁻³.", "undoped_gap_eV": 2.996, "conduction_edge": {"shift_eV": -0.56, "weight_kept_percent": 95, "on_the_dopant_percent": 1.6}, "valence_edge": {"note": "It isn't well defined, since the dopant spreads its weight over levels that lie well apart.", "split_between": [{"shift_eV": -2.353, "weight_percent": 7}, {"shift_eV": -1.086, "weight_percent": 30}, {"shift_eV": -0.388, "weight_percent": 20}, {"shift_eV": 6.712, "weight_percent": 8}]}, "free_electrons": {"with_the_dopant": {"fermi_level_above_the_conduction_edge_eV": 2.736, "optical_mass_in_electron_masses": 0.733, "unscreened_plasma_energy_eV": 3.4}, "undoped_in_a_uniform_background": {"gap_change_eV": -0.433, "fermi_level_above_the_conduction_edge_eV": 2.959, "absorption_edge's_rise_eV": 2.527, "optical_mass_in_electron_masses": 0.705, "unscreened_plasma_energy_eV": 3.46}, "undoped_with_rigid_bands": {"fermi_level_above_the_conduction_edge_eV": 2.748, "absorption_edge's_rise_eV": 2.749, "optical_mass_in_electron_masses": 0.763, "optical_mass_by_axis": {"across c": 0.673}, "unscreened_plasma_energy_eV": 3.33, "states_at_the_fermi_level_per_eV_cm3": 5.3e+21}}, "band_at_the_fermi_surface": {"slope_over_the_undoped_band's": 1.04, "with_only_the_seven_nearest_put_down_to_the_array": 1.02, "with_the_array's_own_slowing": 1.01, "weight_kept_percent": 89, "on_the_dopant_percent": 3.5, "mostly_in_its_shell": "d", "on_the_replaced_atom_when_undoped_percent": 2.0}, "scattering_potential_for_electrons_eV_ang3": 31.0, "notes": ["The dopant's effect on the Fermi level's depth is uncertain. Against the uniform background it's -0.22 eV by the sampled k-points, but -0.16 eV by the two cells' own k-meshes, of a depth of 2.74 eV."]}, "r²SCAN, a meta-GGA": {"k_mesh": "6×6×6, shifted off Γ", "spin": "It was run without spin.", "outcome": "Each dopant gives 2 free electrons to the host's conduction band, or 6.1×10²¹ cm⁻³.", "undoped_gap_eV": 1.748, "conduction_edge": {"shift_eV": -0.125, "weight_kept_percent": 95, "on_the_dopant_percent": 1.5}, "valence_edge": {"note": "It isn't well defined, since the dopant spreads its weight over levels that lie well apart.", "split_between": [{"shift_eV": -2.383, "weight_percent": 8}, {"shift_eV": -1.146, "weight_percent": 22}, {"shift_eV": -0.515, "weight_percent": 29}, {"shift_eV": 5.475, "weight_percent": 8}]}, "free_electrons": {"with_the_dopant": {"fermi_level_above_the_conduction_edge_eV": 2.494, "optical_mass_in_electron_masses": 0.834, "unscreened_plasma_energy_eV": 3.18}, "undoped_in_a_uniform_background": {"gap_change_eV": -0.028, "fermi_level_above_the_conduction_edge_eV": 2.722, "absorption_edge's_rise_eV": 2.695, "optical_mass_in_electron_masses": 0.784, "unscreened_plasma_energy_eV": 3.28}, "undoped_with_rigid_bands": {"fermi_level_above_the_conduction_edge_eV": 2.683, "absorption_edge's_rise_eV": 2.684, "optical_mass_in_electron_masses": 0.795, "optical_mass_by_axis": {"across c": 0.706}, "unscreened_plasma_energy_eV": 3.26, "states_at_the_fermi_level_per_eV_cm3": 5.6e+21}}, "band_at_the_fermi_surface": {"slope_over_the_undoped_band's": 0.95, "with_only_the_seven_nearest_put_down_to_the_array": 0.94, "with_the_array's_own_slowing": 0.92, "weight_kept_percent": 86, "on_the_dopant_percent": 4.7, "mostly_in_its_shell": "d", "on_the_replaced_atom_when_undoped_percent": 1.9}, "scattering_potential_for_electrons_eV_ang3": 23.0, "dopant's_own_levels": [{"shell": "d", "lies": "in the conduction band", "mean_eV": 4.62, "range_eV": [4.58, 4.66], "filled_percent": 0, "on_the_dopant_percent": 55}, {"shell": "d", "lies": "in the conduction band", "mean_eV": 4.83, "range_eV": [4.58, 5.05], "filled_percent": 0, "on_the_dopant_percent": 62}], "energies_looked_at_eV": [-1.4, 5.1], "notes": ["The dopant's effect on the Fermi level's depth is uncertain. Against the uniform background it's -0.23 eV by the sampled k-points, but -0.14 eV by the two cells' own k-meshes, of a depth of 2.49 eV."]}, "TASK, a meta-GGA made for band gaps": {"k_mesh": "6×6×6, shifted off Γ", "spin": "It was run without spin.", "outcome": "Each dopant gives 2 free electrons to the host's conduction band, or 6.1×10²¹ cm⁻³.", "undoped_gap_eV": 2.669, "conduction_edge": {"shift_eV": -0.287, "weight_kept_percent": 95, "on_the_dopant_percent": 1.4}, "valence_edge": {"note": "It isn't well defined, since the dopant spreads its weight over levels that lie well apart.", "split_between": [{"shift_eV": -2.497, "weight_percent": 8}, {"shift_eV": -1.25, "weight_percent": 15}, {"shift_eV": -1.175, "weight_percent": 11}, {"shift_eV": -0.592, "weight_percent": 32}, {"shift_eV": 6.221, "weight_percent": 9}]}, "free_electrons": {"with_the_dopant": {"fermi_level_above_the_conduction_edge_eV": 2.464, "optical_mass_in_electron_masses": 0.829, "unscreened_plasma_energy_eV": 3.19}, "undoped_in_a_uniform_background": {"gap_change_eV": -0.173, "fermi_level_above_the_conduction_edge_eV": 2.687, "absorption_edge's_rise_eV": 2.515, "optical_mass_in_electron_masses": 0.76, "unscreened_plasma_energy_eV": 3.34}, "undoped_with_rigid_bands": {"fermi_level_above_the_conduction_edge_eV": 2.621, "absorption_edge's_rise_eV": 2.621, "optical_mass_in_electron_masses": 0.781, "optical_mass_by_axis": {"across c": 0.683}, "unscreened_plasma_energy_eV": 3.29, "states_at_the_fermi_level_per_eV_cm3": 5.4e+21}}, "band_at_the_fermi_surface": {"slope_over_the_undoped_band's": 0.94, "with_only_the_seven_nearest_put_down_to_the_array": 0.93, "with_the_array's_own_slowing": 0.9, "weight_kept_percent": 81, "on_the_dopant_percent": 7.6, "mostly_in_its_shell": "d", "on_the_replaced_atom_when_undoped_percent": 1.9}, "scattering_potential_for_electrons_eV_ang3": 24.0, "dopant's_own_levels": [{"shell": "d", "lies": "in the conduction band", "mean_eV": 5.22, "range_eV": [5.01, 5.44], "filled_percent": 0, "on_the_dopant_percent": 61}, {"shell": "d", "lies": "in the conduction band", "mean_eV": 5.39, "range_eV": [5.18, 5.75], "filled_percent": 0, "on_the_dopant_percent": 69}], "energies_looked_at_eV": [-1.5, 5.9], "notes": ["The dopant's effect on the Fermi level's depth is uncertain. Against the uniform background it's -0.22 eV by the sampled k-points, but -0.15 eV by the two cells' own k-meshes, of a depth of 2.46 eV."]}, "LAK, a meta-GGA made for gaps and bonding": {"k_mesh": "6×6×6, shifted off Γ", "spin": "It was run without spin.", "outcome": "Each dopant gives 2 free electrons to the host's conduction band, or 6.1×10²¹ cm⁻³.", "undoped_gap_eV": 1.981, "conduction_edge": {"shift_eV": -0.082, "weight_kept_percent": 95, "on_the_dopant_percent": 1.5}, "valence_edge": {"note": "It isn't well defined, since the dopant spreads its weight over levels that lie well apart.", "split_between": [{"shift_eV": -2.403, "weight_percent": 8}, {"shift_eV": -1.172, "weight_percent": 18}, {"shift_eV": -1.087, "weight_percent": 9}, {"shift_eV": -0.541, "weight_percent": 31}, {"shift_eV": 5.696, "weight_percent": 10}]}, "free_electrons": {"with_the_dopant": {"fermi_level_above_the_conduction_edge_eV": 2.463, "optical_mass_in_electron_masses": 0.835, "unscreened_plasma_energy_eV": 3.18}, "undoped_in_a_uniform_background": {"gap_change_eV": 0.035, "fermi_level_above_the_conduction_edge_eV": 2.691, "absorption_edge's_rise_eV": 2.727, "optical_mass_in_electron_masses": 0.769, "unscreened_plasma_energy_eV": 3.32}, "undoped_with_rigid_bands": {"fermi_level_above_the_conduction_edge_eV": 2.663, "absorption_edge's_rise_eV": 2.664, "optical_mass_in_electron_masses": 0.779, "optical_mass_by_axis": {"across c": 0.694}, "unscreened_plasma_energy_eV": 3.3, "states_at_the_fermi_level_per_eV_cm3": 5.5e+21}}, "band_at_the_fermi_surface": {"slope_over_the_undoped_band's": 0.93, "with_only_the_seven_nearest_put_down_to_the_array": 0.92, "with_the_array's_own_slowing": 0.9, "weight_kept_percent": 84, "on_the_dopant_percent": 6.5, "mostly_in_its_shell": "d", "on_the_replaced_atom_when_undoped_percent": 2.0}, "scattering_potential_for_electrons_eV_ang3": 22.0, "dopant's_own_levels": [{"shell": "d", "lies": "in the conduction band", "mean_eV": 4.76, "range_eV": [4.6, 4.8], "filled_percent": 0, "on_the_dopant_percent": 60}, {"shell": "d", "lies": "in the conduction band", "mean_eV": 4.94, "range_eV": [4.74, 5.23], "filled_percent": 0, "on_the_dopant_percent": 68}], "energies_looked_at_eV": [-1.4, 5.4], "notes": ["The dopant's effect on the Fermi level's depth is uncertain. Against the uniform background it's -0.23 eV by the sampled k-points, but -0.14 eV by the two cells' own k-meshes, of a depth of 2.46 eV."]}}, "run_times": ["PBEsol relaxation of a doped cell in VASP, 12 runs (28 to 63 atoms): 96 to 973 s each on 8 vCPUs (AMD EPYC).", "r²SCAN relaxation of a doped cell in VASP, 7 runs (63 atoms): 674 to 5,051 s each on 32 vCPUs (AMD EPYC, Intel Xeon).", "r²SCAN relaxation of a doped cell in VASP, 4 runs (28 atoms): 713 to 1,818 s each on 16 vCPUs (AMD EPYC, Intel Xeon).", "r²SCAN bands of the doped cell in VASP (28 atoms): 631 s on 16 vCPUs (AMD EPYC).", "r²SCAN stress of the doped cell in VASP (28 atoms): 888 s on 16 vCPUs (AMD EPYC).", "r²SCAN stress of the undoped cell in VASP (28 atoms): 1,023 s on 16 vCPUs (AMD EPYC).", "r²SCAN bands of the undoped cell in VASP (28 atoms): 844 s on 16 vCPUs (AMD EPYC).", "r²SCAN bands of the undoped cell with carriers in a uniform background in VASP (28 atoms): 674 s on 16 vCPUs (AMD EPYC).", "TASK bands of the doped cell in VASP (28 atoms): 792 s on 16 vCPUs (AMD EPYC).", "TASK bands of the undoped cell in VASP (28 atoms): 1,051 s on 16 vCPUs (AMD EPYC).", "TASK bands of the undoped cell with carriers in a uniform background in VASP (28 atoms): 939 s on 16 vCPUs (AMD EPYC).", "LAK bands of the doped cell in VASP (28 atoms): 687 s on 16 vCPUs (AMD EPYC).", "LAK bands of the undoped cell in VASP (28 atoms): 694 s on 16 vCPUs (AMD EPYC).", "LAK bands of the undoped cell with carriers in a uniform background in VASP (28 atoms): 767 s on 16 vCPUs (AMD EPYC).", "HSE06 bands of the doped cell in VASP (28 atoms): 3,485 s on 32 vCPUs (AMD EPYC).", "HSE06 bands of the undoped cell in VASP (28 atoms): 2,846 s on 32 vCPUs (AMD EPYC).", "HSE06 bands of the undoped cell with carriers in a uniform background in VASP (28 atoms): 1,733 s on 32 vCPUs (Intel Xeon)."]}